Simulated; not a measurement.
{"property": "XPS core-level shifts at a defect", "host": "silicon", "formula": "Si", "space_group": "Fd-3m", "defect": "In on a site of Si next to Te on a site of Si", "symbol": "In_Si–Te_Si(+1)", "charge": 1, "series": ["Core-level shifts of In in silicon", "Core-level shifts of Te in silicon", "Core-level shifts of the host's atoms around a guest on a site of Si next to Te on a site of Si in silicon"], "method": "Every value is calculated by DFT, and not measured, in the plane-wave PAW program VASP 6.6.1. The cell has 216 sites, on a lattice from r²SCAN in our DFT code, with one mean-value k-point, a cutoff of 320 eV and the PAW files In_d, Si_GW and Te_GW. The start is the lowest state of this charge in an earlier search of many sites, shapes and spins, in r²SCAN and HSE06. Its relaxation is in the meta-GGA r²SCAN, as a closed shell. That state's bonds, charges and core levels are used to choose at most three atoms, within 5.5 Å of the defect. On that structure, r²SCAN, the screened hybrid HSE06 and the GGA PBEsol give each one's binding energy as the difference of two total energies (ΔSCF), without and with a whole core hole. Its electron leaves the cell, the valence electrons relax, and the atoms and the other core electrons are held. The hole has no spin, and there is no spin–orbit coupling. Such an energy holds a constant of the PAW file, so only its shift is given, from a reference in the same supercell. Our own code aligns each cell with the perfect one by its far atoms' core levels, and takes out the potential of a charged defect's images, as Kumagai and Oba's point charges (Phys. Rev. B 89, 195205) in the crystal's calculated static permittivity. The warm-ups start from neutral atoms' density, which in a charged cell draws a harmless warning from VASP's mixer (BRMIX).", "definitions": "A positive shift is to a higher binding energy. It's that between two peaks of one sample, with one Fermi level, in the limit of few defects. A defect that moves the Fermi level also moves all the peaks together, which isn't counted. A charged defect's own potential is counted, with no screening by free carriers or by a nearby defect of the other sign. The initial-state part is from the Kohn–Sham core level in the ground state, and the screening part is the rest, which is negative where the electrons screen the hole better than at the reference. The final state is the one that an SCF with a closed shell reached, and there are no satellites, widths or intensities. Few atoms lie beside a dilute defect, so a shift doesn't show that its peak could be seen. A small v is a vacancy.", "lab_check": "This method missed its lab check, whose mark was a mean miss of 25%. On 36 shifts of a host's atom with one or two known bonds changed, r²SCAN's mean miss was 0.63 eV, or 56% of the measured shifts' mean size (59% in HSE06 and 52% in PBEsol). Of the 34 that were measured at 0.3 eV or more, it gave 33 the right sign and 1 almost no shift, but it gave the smaller shift of Si–H in silicon the wrong sign. All are lines of O, C, Si, Ge or As, so no metal's line was checked, and none was measured at a lone defect in a bulk crystal. They are of the same bond at a surface, at an interface or in a film, where its strain, screening and charge differ. Our shift was too large in 13 of the 14 where our defect was charged (mostly O–H), and too small in 15 of the 22 where it was neutral. On 6 shifts between two forms of a guest, mostly in heavily doped or implanted samples, r²SCAN's mean miss was 2.55 eV (89%), with every sign right. Most of that miss is from two shifts in SiO₂ between forms of opposite charge, which it made about 2.5 times too large.", "known_error": "In our tests in r²SCAN, a cell about twice as large moved 35 shifts at 16 charged defects by a mean 0.02 eV (1.5% of their mean size) and at most 0.08, and 12 shifts at 6 neutral ones by a mean 0.04 eV (6%) and at most 0.15, at a deep defect in silicon. A cutoff of 600 eV with harder PAW files for the light elements moved 20 shifts by a mean 0.01 eV (0.7%). Like atoms' core levels in the perfect cells differ by up to 0.04 eV, and mostly by under 0.01, so a shift of under 0.1 eV means little. Searching 61 defects again, with three times the random moves, found a lower state at 7 of their 183 stable charges (4%).", "notes": ["With one k-point, atoms that should be alike beside a deep defect in silicon can differ in their places and shifts, and the most shifted of them is the one given. ", "In our tests on a few gas molecules, the frozen core of this PAW file for Si made Si 2p shifts about 10% larger than all-electron ΔSCF's in PySCF with bonds to F or Cl, and about 20% with bonds to O."], "lines": [{"line": "In 3d", "atom": "In1", "which": "the defect's own In", "neighbours_in_r²SCAN": "3 Si at 2.49 Å and 1 Te at 2.85 Å", "against": "the line of In_Si(-1) in the same crystal", "shift_eV": {"r²SCAN": 1.16, "HSE06": 1.18, "PBEsol": 1.06}, "agreement_between_methods": "The three methods agree on the sign. They span 0.12 eV, or 11% of their mean size.", "parts_in_r²SCAN_eV": {"initial_state": 1.07, "screening": 0.09}, "alignment_and_images_included_in_r²SCAN_eV": 0.47, "reference_sites_in_r²SCAN": [{"neighbours": "4 Si at 2.52 Å"}]}, {"line": "Te 3d", "atom": "Te2", "which": "the defect's own Te", "neighbours_in_r²SCAN": "3 Si at 2.59 Å and 1 In at 2.85 Å", "against": "the line of Te_Si(+2) in the same crystal", "shift_eV": {"r²SCAN": -0.68, "HSE06": -0.69, "PBEsol": -0.62}, "agreement_between_methods": "The three methods agree on the sign. They span 0.07 eV, or 11% of their mean size.", "parts_in_r²SCAN_eV": {"initial_state": -0.75, "screening": 0.07}, "alignment_and_images_included_in_r²SCAN_eV": -0.19, "reference_sites_in_r²SCAN": [{"neighbours": "4 Si at 2.62 Å"}]}, {"line": "Si 2p", "atom": "Si6", "which": "the Si whose bonds the defect changes most, or one of several such, which is on or near a site of its own, 2.6 Å from the nearest part of the defect", "neighbours_in_r²SCAN": "3 Si at 2.34 to 2.35 Å and 1 Te at 2.59 Å", "against": "the line of Si in the perfect crystal", "shift_eV": {"r²SCAN": 0.96, "HSE06": 1.02, "PBEsol": 0.87}, "agreement_between_methods": "The three methods agree on the sign. They span 0.15 eV, or 16% of their mean size.", "parts_in_r²SCAN_eV": {"initial_state": 1.01, "screening": -0.05}, "alignment_and_images_included_in_r²SCAN_eV": 0.27, "reference_sites_in_r²SCAN": [{"neighbours": "4 Si at 2.36 Å"}]}], "structure_in_r²SCAN": {"shape": "One In lies 0.37 Å from a 4-fold site of Si, with 3 Si at 2.49 Å and 1 Te at 2.85 Å. One Te lies on a 4-fold site of Si, with 3 Si at 2.59 Å and 1 In at 2.85 Å. Those two atoms are 2.85 Å apart.", "largest_force_eV_per_Å": 0.03, "triplet_above_the_closed_shell_at_this_structure_and_k_point_eV": 0.96, "nearest_and_most_shifted_atoms": {"columns": "atom, x, y and z (Å from the defect's middle), and initial-state shift (eV; In 3d, Si 2p and Te 3d) from its own site in the perfect crystal, or for one of the defect's own atoms from its reference", "rows": ["In1 -0.823 0.818 0.823 +1.07", "Te2 0.823 -0.818 -0.823 -0.75", "Si3 -2.097 2.095 -0.898 -0.15", "Si4 0.898 2.096 2.097 -0.15", "Si5 -2.099 -0.904 2.099 -0.13", "Si6 -0.743 -2.278 -2.273 +1.01", "Si7 2.273 -2.278 0.743 +1.01", "Si8 2.280 0.745 -2.280 +1.00", "Si9 -3.373 0.588 3.373 +0.15", "Si10 -3.374 3.373 0.587 +0.14", "Si11 -0.587 3.373 3.374 +0.14", "Si12 3.534 -0.773 -3.534 +0.38", "Si13 3.532 -3.533 -0.773 +0.38", "Si14 0.773 -3.533 -3.532 +0.38", "Si15 3.513 2.008 -0.726 +0.40", "Si16 0.726 2.008 -3.513 +0.40", "Si17 3.511 -0.727 2.007 +0.40", "Si18 0.722 -3.514 2.009 +0.40", "Si19 -2.009 -3.514 -0.723 +0.40"]}, "references": {"In_Si(-1)": "One In lies on a 4-fold site of Si, with 4 Si at 2.52 Å.", "Te_Si(+2)": "One Te lies on a 4-fold site of Si, with 4 Si at 2.62 Å."}, "primitive_cell_Å": ["0.0000 2.7221 -2.7221", "-2.7221 -2.7221 0.0000", "0.0000 2.7221 2.7221"], "supercell_matrix": [[-3, -6, -3], [-3, 0, 3], [-3, 0, -3]], "nearest_image_Å": 16.3}, "run_times": ["r²SCAN relaxation in VASP, with core levels and a triplet's single point, 3 runs (216 atoms): 792 to 1,654 s each on 16 vCPUs (AMD EPYC, Intel Xeon).", "r²SCAN relaxation of the perfect cell in VASP, with core levels and Bader charges (216 atoms): 466 s on 16 vCPUs (AMD EPYC).", "r²SCAN single point in VASP, and its Bader charges in critic2 (216 atoms): 447 s on 16 vCPUs (Intel Xeon).", "r²SCAN single points without a core hole and with each, in VASP, from a semilocal warm-up, 4 runs (216 atoms): 456 to 2,796 s each on 16 vCPUs (AMD EPYC, Intel Xeon).", "HSE06 single point without a core hole, in VASP, from a semilocal warm-up, 4 runs (216 atoms): 758 to 1,525 s each on 16 vCPUs (AMD EPYC, Intel Xeon).", "HSE06 single point with a core hole, in VASP, from a semilocal warm-up, 6 runs (216 atoms): 870 to 1,333 s each on 16 vCPUs (AMD EPYC).", "PBEsol single points without a core hole and with each, in VASP, from a semilocal warm-up, 4 runs (216 atoms): 297 to 1,377 s each on 16 vCPUs (AMD EPYC, Intel Xeon).", "PBEsol single point without a core hole, in VASP, from a semilocal warm-up (216 atoms): 156 s on 16 vCPUs (AMD EPYC)."]}